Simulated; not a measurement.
{"formula": "MnScO3", "space_group": "P6_3cm", "property": "spontaneous polarisation and its reversal", "method": {"name": "r²SCAN+U (U = 1.7 eV on Mn), by the Berry phase along a path from a relaxed non-polar structure, at 0 K", "program": "The DFT code, with our own scripts for that structure, the path, the branch and the barrier", "known_error": "In our tests on 22 ferroelectric phases, the polarisation at 0 K was typically 28% from the one measured at finite temperature and usually too high, by half or more in all five with barriers under 5 meV per atom. At worst it was 6.6 times the measured one in SrBi₂Ta₂O₉ and 3.5 times in Sn₂P₂S₆, or 1.9 and 2.3 times other published values, which we took up only after seeing those misses. No measurement tests the barrier or the field."}, "notes": ["The polarisation is the change from the reference, a non-polar structure halfway to the reversed crystal, on the one branch that the Berry phase follows over 6 points of a path from there to the crystal, which are interpolated and not relaxed. It is the charge that this route carries, and one that moves other atoms, or turns whole molecules, can give another size or the opposite sign.", "The shifts of the crystal's sites run from the reference to the crystal, and are measured from the mean of the O atoms.", "The reference is the top of the path. Another route could be easier.", "The remaining notes are on the crystal's structure and ground state.", "In our tests on oxides, the gap in r²SCAN with a U missed measured ones by 0.5 eV on average, and was about as often too wide as too narrow.", "r²SCAN+U can choose the wrong magnetic order, or give one to a crystal that really has none."], "caution": "Some of these results are doubtful; see the notes after them.", "values": {"spontaneous_polarisation_μC_per_cm2": 10.5, "switching_barrier_upper_bound_meV_per_atom": 38.5, "polar_well_depth_upper_bound_meV_per_atom": null, "ideal_switching_field_upper_bound_MV_per_cm": null, "its_components_along_the_axes_μC_per_cm2": {"c": 10.5}, "quanta_between_branches_μC_per_cm2": {"c": 54.3}, "shifts_along_the_polarisation_Å": {"Mn": 0.03, "Sc1": -0.25, "Sc2": 0.26, "O1": 0.39, "O2": -0.27, "O3": 0.03, "O4": 0.02}, "reference_band_gap_eV": 1.1, "reference_energy_above_the_crystal_meV_per_atom": null, "reference_structure": {"space_group": "P6_3/mmc", "cell": {"a": 3.374, "c": 11.257}, "sites": [["Mn", "2c", "1/3", "2/3", 0.25], ["Sc", "2a", 0, 0, 0], ["O", "2b", 0, 0, 0.25], ["O", "4f", "1/3", "2/3", 0.0818]]}}, "structure": {"cell": {"a": 5.838, "c": 11.18}, "sites": [["Mn", "6c", 0.3331, 0, 0], ["Sc", "2a", 0, 0, 0.2247], ["Sc", "4b", "1/3", "2/3", 0.2703], ["O", "2a", 0, 0, 0.0319], ["O", "4b", "1/3", "2/3", 0.4736], ["O", "6c", 0.3017, 0, 0.832], ["O", "6c", 0.366, 0, 0.1671]], "relaxed_in": "r²SCAN+U (U = 1.7 eV on Mn)", "starting_structure": "a calculated one from the Materials Project"}, "ground_state": {"method": "r²SCAN+U", "program": "dft", "energy_above_hull_meV_per_atom": 0, "magnetic_order": "ferrimagnetic"}, "notes_on_the_results": {"notes": ["Relaxed with its symmetry held, the reference came out 38.5 meV per atom above the crystal. It is given with its own axes, origin and order of sites.", "The ideal field, which is too unsure to be given as a value, came out as 81.5 MV/cm, from the path's steepest slope of the energy against the polarisation, with the whole crystal turning over at once. Real crystals switch at far lower fields, by moving the walls between domains, if they don't break down first.", "The path has a gap at every point that was calculated.", "With a U this crystal's electrons have several states, which weren't searched again in the reference. That could therefore lie lower, so its energy, the well's depth and the field aren't given as values. Where a reference slides back into the crystal, it is relaxed again from a symmetric filling of the orbitals, which can leave it tens of meV per atom too high."]}, "run_times": {"this_property": ["r²SCAN+U relaxation (30 atoms, 32 k-points, spin-polarised, 6 steps): 32 s on 16 vCPUs (AMD EPYC).", "r²SCAN+U single point (30 atoms, 120 k-points, spin-polarised): 49 s on 16 vCPUs (AMD EPYC).", "r²SCAN+U single point with band energies, 2 runs (30 atoms, 120 k-points, spin-polarised): 46 s (bands at 4 k-points) and 69 s (bands at 56 k-points) on 16 vCPUs (AMD EPYC).", "r²SCAN+U single point with Berry-phase polarisation, 6 runs (30 atoms, 75 k-points, spin-polarised): 1.7 to 2.3 min each on 16 vCPUs (AMD EPYC), summing to 12 min.", "Together these used 4.1 vCPU-hours."]}}